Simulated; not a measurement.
{"material": "Sb(0001) on SrO-ended SrTiO₃(001) (cubic perovskite structure)", "family": "metal films on oxides and halides", "design": {"metal": "Sb(0001)", "substrate": "SrTiO3(001):SrO"}, "interface": "Sb(0001) on SrO-ended SrTiO₃(001) (cubic perovskite structure)", "metal_structure": "α-arsenic", "model": "A clean film on a clean face, at 0 K. It is strained to a common cell with at least six of its atoms to a layer, and never to a smaller one or a multiple of that, even where the two lattices match, so it usually meets the face at many different sites. The work of adhesion is the work to part them, or twice the metal's surface energy if that is less. The contact angle follows from it by the Young–Dupré equation.", "method": "r²SCAN+rVV10 with PAW, in the DFT code. The learned potential PET-MAD searched for the face's reconstruction and the film's placing, and DFT relaxed the lowest that it found, with the ceramic's lower half held and the film's outer layers rigid. There is no dipole correction. The metal's surface energy is for the film's own strain, by r²SCAN+rVV10, with its own PAW datasets and a smooth cutoff centred on 300 eV. The crystal was strained in the plane as the film is, and its planes' spacing was relaxed. A slab of eight such planes, with one cell in the plane and so no room to reconstruct, was relaxed along its normal, and counted from that crystal. Left free, its planes had moved sideways by under 0.5 Å. With no strain that method gives 0.29 J/m², against 0.30 at 450 eV in the DFT code. Each material's crystal and the ceramic's surface energy were calculated once beforehand, and aren't among this design's timed runs. The crystals are from the DFT code, and a surface energy whose method isn't given above is from the DFT code.", "check_against_measurements": {"summary": "The work of adhesion was compared with published wetting, mostly read at second hand (Harding 1970, Ogino 1973, Li 1992, Gladkikh 2015, and others). Nearly all is of liquid drops, whose works were divided by 0.78, the median ratio of the liquids' measured tensions to the calculated surface energies. On 46 pairs, changes were 0.73 J/m² off, against 0.84 for predicting none, but changes of substrate alone were no better than predicting none, and Fe, Co and Ni on silica came out about 1 J/m² too low. So the least change is supported only for a change of metal. A single contact angle, fitted to all pairs, does better, at 0.60. Pairs that reacted in the laboratory were left out, though some are allowed here, such as Ti on MgO. The angle was not scored, and the height and the barrier are unchecked. Three pairs that were found later, on Y₂O₃ and BaTiO₃, were missed by 0.4 to 0.6 J/m², and leave those figures nearly as they are. Only 16 of the listed crystals were compared, so the rest are unchecked, as are films of Sb, Bi and compounds.", "properties": {"work of adhesion": {"bar": "missed, with an error in a change of 0.73 J/m² where at most 0.45 was allowed, and 73% of signs right where 80% were needed", "least_change_taken_as_resolved": "0.8 J/m²"}}, "failed": {"a work of adhesion's change between two substrates": "an error in a change of 0.68 J/m², against a bar of 0.45 and 0.60 for predicting no change"}}, "warnings": ["There is no Hubbard U, and no spin unless the metal is a magnet, so electrons that pass to the oxide's cations are poorly described."], "caution": "Some of these results are doubtful; see the notes after them.", "work_of_adhesion_J_per_m2": 0.37, "work_to_part_J_per_m2": 0.37, "work_to_part_before_sides_relax_J_per_m2": 0.39, "work_to_part_by_PET_MAD_J_per_m2": 0.31, "given_back_as_sides_relax_J_per_m2": {"film": 0.0, "ceramic": 0.01}, "contact_angle_degrees": 86, "metal_surface_energy_J_per_m2": 0.35, "ceramic_surface_energy_mean_of_both_faces_J_per_m2": 1.43, "first_layer_above_highest_ceramic_atom_angstrom": 3.25, "first_layer_to_nearest_ceramic_atom": {"Sb–Sr": {"least_angstrom": 3.49, "mean_angstrom": 3.62, "film_atoms": 7, "film_atoms_near_the_least": 6, "near_means_within_angstrom": 0.35}, "Sb–O": {"least_angstrom": 3.68, "mean_angstrom": 3.88, "film_atoms": 7, "film_atoms_near_the_least": 5, "near_means_within_angstrom": 0.35}, "Sb–Ti": {"least_angstrom": 5.39, "mean_angstrom": 5.55, "film_atoms": 7, "film_atoms_near_the_least": 7, "near_means_within_angstrom": 0.35}}, "in_the_top_angstrom_of_a_cell_of_the_bare_face": "1 O and 1 Sr", "area_angstrom2": 121.5, "film_principal_strains": [0.0398, 0.0291], "angle_as_laid_between_film_shortest_in_plane_bond_and_face_shortest_repeat_degrees": 0.0, "k_mesh": [4, 2, 1], "electron_barrier_with_HSE06_edges_eV": 2.31, "ceramic_HSE06_gap_on_its_mesh_eV": 3.35, "barrier_range_over_the_middle_atoms_eV": 0.17, "barrier_definition": "The bulk's HSE06 conduction edge, lined up on the electrostatic potential at the slab's middle atoms, less the slab's r²SCAN+rVV10 Fermi level. The range is the span of those atoms' line-ups. That span is between single sites of a thin, relaxed slab, and isn't the mean's error. In 173 test designs the innermost atoms alone moved the mean by at most about 0.25 eV.", "crystals": ["Sb is indexed in R-3m, with a = 4.328 Å, c = 11.344 Å, as DFT relaxed it. It started from the Crystallography Open Database's entry 9009655, which PET-MAD relaxed first."], "structure_relaxed_by_PET_MAD": {"cell_angstrom": [[-7.794, 0.0, 0.0], [-3.897, -15.588, 0.0], [0.0, 0.0, 33.126]], "elements": ["Sr", "Sr", "Sr", "Sr", "Sr", "Sr", "Sr", "Sr", "O", "O", "O", "O", "O", "O", "O", "O", "Ti", "Ti", "Ti", "Ti", "Ti", "Ti", "Ti", "Ti", "O", "O", "O", "O", "O", "O", "O", "O", "O", "O", "O", "O", "O", "O", "O", "O", "Sr", "Sr", "Sr", "Sr", "Sr", "Sr", "Sr", "Sr", "O", "O", "O", "O", "O", "O", "O", "O", "Ti", "Ti", "Ti", "Ti", "Ti", "Ti", "Ti", "Ti", "O", "O", "O", "O", "O", "O", "O", "O", "O", "O", "O", "O", "O", "O", "O", "O", "Sr", "Sr", "Sr", "Sr", "Sr", "Sr", "Sr", "Sr", "O", "O", "O", "O", "O", "O", "O", "O", "Ti", "Ti", "Ti", "Ti", "Ti", "Ti", "Ti", "Ti", "O", "O", "O", "O", "O", "O", "O", "O", "O", "O", "O", "O", "O", "O", "O", "O", "Sb", "Sb", "Sb", "Sb", "Sb", "Sb", "Sb", "Sb", "Sb", "Sb", "Sb", "Sb", "Sb", "Sb", "Sb", "Sb", "Sb", "Sb", "Sb", "Sb", "Sb", "Sb", "Sb", "Sb", "Sb", "Sb", "Sb", "Sb", "Sb", "Sb", "Sb", "Sb", "Sb", "Sb", "Sb", "Sb", "Sb", "Sb", "Sb", "Sb", "Sb", "Sb"], "positions_angstrom": [[-7.789, -11.678, 15.106], [-7.791, -7.784, 15.114], [-7.792, -3.895, 15.125], [-3.893, -11.698, 15.114], [-3.892, -7.805, 15.106], [-3.895, -3.898, 15.109], [-3.895, 0.004, 15.109], [-7.792, 0.002, 15.123], [-5.848, -13.637, 15.238], [-5.844, -9.745, 15.237], [-5.845, -5.836, 15.24], [-9.741, -13.649, 15.24], [-9.744, -9.742, 15.238], [-1.95, -5.847, 15.239], [-1.959, -1.948, 15.24], [-5.83, -1.948, 15.24], [-5.846, -13.64, 13.374], [-5.843, -9.742, 13.373], [-5.845, -5.843, 13.377], [-9.742, -13.638, 13.376], [-9.74, -9.739, 13.373], [-1.948, -5.841, 13.375], [-1.949, -1.946, 13.376], [-5.846, -1.947, 13.377], [-7.792, -13.644, 13.298], [-7.793, -9.745, 13.302], [-7.794, -5.849, 13.308], [-3.896, -13.638, 13.308], [-3.896, -9.743, 13.3], [-3.896, -5.844, 13.299], [-3.894, -1.95, 13.29], [-7.793, -1.95, 13.317], [-5.843, -11.691, 13.3], [-5.844, -7.793, 13.308], [-5.849, -3.897, 13.302], [-9.741, -11.694, 13.307], [-9.74, -7.796, 13.302], [-1.941, -3.898, 13.305], [-1.941, 0.0, 13.305], [-5.849, -0.001, 13.302], [-7.794, -11.691, 11.313], [-7.793, -7.793, 11.313], [-7.793, -3.896, 11.314], [-3.896, -11.692, 11.313], [-3.897, -7.794, 11.313], [-3.898, -3.897, 11.314], [-3.898, -0.0, 11.314], [0.001, -0.001, 11.314], [-5.845, -13.641, 11.316], [-5.847, -9.74, 11.316], [-5.848, -5.847, 11.316], [-9.745, -13.64, 11.316], [-9.743, -9.746, 11.316], [-1.948, -5.846, 11.316], [-1.943, -1.949, 11.317], [-5.851, -1.949, 11.316], [-5.846, -13.64, 9.406], [-5.846, -9.743, 9.406], [-5.846, -5.846, 9.406], [-9.743, -13.64, 9.406], [-9.743, -9.743, 9.406], [-1.949, -5.846, 9.406], [-1.949, -1.948, 9.406], [-5.846, -1.948, 9.406], [-7.794, -13.64, 9.406], [-7.794, -9.743, 9.406], [-7.794, -5.846, 9.406], [-3.897, -13.64, 9.406], [-3.897, -9.743, 9.406], [-3.897, -5.846, 9.406], [-3.897, -1.948, 9.406], [-7.794, -1.948, 9.406], [-5.846, -11.691, 9.406], [-5.846, -7.794, 9.406], [-5.846, -3.897, 9.406], [-9.743, -11.691, 9.406], [-1.949, -7.794, 9.406], [-1.949, -3.897, 9.406], [-1.949, 0.0, 9.406], [-5.846, 0.0, 9.406], [-7.781, -11.676, 7.338], [-7.781, -7.779, 7.338], [-7.781, -3.882, 7.338], [-3.884, -11.676, 7.338], [-3.884, -7.779, 7.338], [-3.884, -3.882, 7.338], [-7.781, -15.573, 7.338], [-11.678, -15.573, 7.338], [-5.857, -13.649, 7.431], [-5.857, -9.752, 7.431], [-5.857, -5.855, 7.431], [-9.754, -13.649, 7.431], [-9.754, -9.752, 7.431], [-1.96, -5.855, 7.431], [-1.96, -1.958, 7.431], [-5.857, -1.958, 7.431], [-5.798, -13.591, 5.595], [-5.798, -9.694, 5.595], [-5.798, -5.797, 5.595], [-9.695, -13.591, 5.595], [-9.695, -9.694, 5.595], [-1.901, -5.797, 5.595], [-1.901, -1.9, 5.595], [-5.798, -1.9, 5.595], [-7.84, -13.677, 5.501], [-7.84, -9.78, 5.501], [-7.84, -5.883, 5.501], [-3.943, -13.677, 5.501], [-3.943, -9.78, 5.501], [-3.943, -5.883, 5.501], [-3.943, -1.986, 5.501], [-7.84, -1.986, 5.501], [-5.888, -11.732, 5.5], [-5.888, -7.834, 5.5], [-5.888, -3.938, 5.5], [-9.785, -11.732, 5.5], [-1.991, -7.834, 5.5], [-1.991, -3.938, 5.5], [-1.991, -0.04, 5.5], [-5.888, -0.04, 5.5], [-11.555, -8.642, 18.663], [-7.644, -6.421, 18.636], [-11.567, -4.186, 18.681], [-11.542, -13.093, 18.633], [-15.45, -10.873, 18.664], [-11.53, -17.551, 18.614], [-15.463, -15.329, 18.681], [-8.965, -8.632, 20.074], [-12.86, -6.421, 20.084], [-8.96, -4.18, 20.049], [-8.967, -13.091, 20.083], [-12.859, -10.88, 20.074], [-16.761, -17.549, 20.091], [-12.855, -15.33, 20.048], [-14.162, -8.645, 22.335], [-10.265, -6.418, 22.335], [-6.368, -4.192, 22.335], [-14.162, -13.099, 22.335], [-10.265, -10.872, 22.335], [-14.162, -17.553, 22.335], [-10.265, -15.326, 22.335], [-11.564, -8.645, 23.845], [-7.667, -6.418, 23.845], [-11.564, -4.192, 23.845], [-11.564, -13.099, 23.845], [-15.461, -10.872, 23.845], [-11.564, -17.553, 23.845], [-15.461, -15.326, 23.845], [-8.966, -8.645, 26.116], [-12.863, -6.418, 26.116], [-8.966, -4.192, 26.116], [-8.966, -13.099, 26.116], [-12.863, -10.872, 26.116], [-16.76, -17.553, 26.116], [-12.863, -15.326, 26.116], [-14.162, -8.645, 27.626], [-10.265, -6.418, 27.626], [-6.368, -4.192, 27.626], [-14.162, -13.099, 27.626], [-10.265, -10.872, 27.626], [-14.162, -17.553, 27.626], [-10.265, -15.326, 27.626]]}, "structure_relaxed_by_DFT": {"cell_angstrom": [[-7.794, 0.0, 0.0], [-3.897, -15.588, 0.0], [0.0, 0.0, 33.126]], "elements": ["Sr", "Sr", "Sr", "Sr", "Sr", "Sr", "Sr", "Sr", "O", "O", "O", "O", "O", "O", "O", "O", "Ti", "Ti", "Ti", "Ti", "Ti", "Ti", "Ti", "Ti", "O", "O", "O", "O", "O", "O", "O", "O", "O", "O", "O", "O", "O", "O", "O", "O", "Sr", "Sr", "Sr", "Sr", "Sr", "Sr", "Sr", "Sr", "O", "O", "O", "O", "O", "O", "O", "O", "Ti", "Ti", "Ti", "Ti", "Ti", "Ti", "Ti", "Ti", "O", "O", "O", "O", "O", "O", "O", "O", "O", "O", "O", "O", "O", "O", "O", "O", "Sr", "Sr", "Sr", "Sr", "Sr", "Sr", "Sr", "Sr", "O", "O", "O", "O", "O", "O", "O", "O", "Ti", "Ti", "Ti", "Ti", "Ti", "Ti", "Ti", "Ti", "O", "O", "O", "O", "O", "O", "O", "O", "O", "O", "O", "O", "O", "O", "O", "O", "Sb", "Sb", "Sb", "Sb", "Sb", "Sb", "Sb", "Sb", "Sb", "Sb", "Sb", "Sb", "Sb", "Sb", "Sb", "Sb", "Sb", "Sb", "Sb", "Sb", "Sb", "Sb", "Sb", "Sb", "Sb", "Sb", "Sb", "Sb", "Sb", "Sb", "Sb", "Sb", "Sb", "Sb", "Sb", "Sb", "Sb", "Sb", "Sb", "Sb", "Sb", "Sb"], "positions_angstrom": [[-7.799, -11.7, 15.05], [-7.8, -7.801, 15.063], [-7.797, -3.899, 15.063], [-3.903, -11.684, 15.064], [-3.901, -7.785, 15.051], [-3.901, -3.893, 15.041], [-3.901, -0.004, 15.04], [-7.798, 0.002, 15.064], [-5.851, -13.638, 15.231], [-5.845, -9.739, 15.233], [-5.837, -5.84, 15.23], [-9.734, -13.646, 15.231], [-9.742, -9.747, 15.232], [-1.955, -5.852, 15.23], [-1.955, -1.95, 15.232], [-5.834, -1.949, 15.229], [-5.847, -13.639, 13.347], [-5.849, -9.742, 13.349], [-5.85, -5.846, 13.347], [-9.747, -13.64, 13.347], [-9.746, -9.743, 13.349], [-1.95, -5.847, 13.347], [-1.949, -1.949, 13.347], [-5.85, -1.948, 13.345], [-7.795, -13.642, 13.274], [-7.795, -9.745, 13.283], [-7.796, -5.848, 13.289], [-3.898, -13.638, 13.29], [-3.898, -9.741, 13.284], [-3.898, -5.844, 13.274], [-3.897, -1.949, 13.271], [-7.795, -1.949, 13.291], [-5.845, -11.691, 13.284], [-5.85, -7.793, 13.284], [-5.854, -3.897, 13.28], [-9.747, -11.693, 13.284], [-9.742, -7.796, 13.283], [-1.943, -3.898, 13.284], [-1.943, -0.0, 13.284], [-5.854, -0.001, 13.28], [-7.795, -11.691, 11.291], [-7.795, -7.795, 11.292], [-7.795, -3.898, 11.291], [-3.898, -11.691, 11.292], [-3.898, -7.795, 11.291], [-3.898, -3.898, 11.29], [-3.898, 0.0, 11.29], [-0.001, 0.0, 11.291], [-5.843, -13.64, 11.315], [-5.846, -9.742, 11.315], [-5.849, -5.846, 11.314], [-9.746, -13.64, 11.314], [-9.743, -9.744, 11.315], [-1.946, -5.846, 11.314], [-1.944, -1.949, 11.315], [-5.85, -1.949, 11.314], [-5.846, -13.64, 9.406], [-5.846, -9.743, 9.406], [-5.846, -5.846, 9.406], [-9.743, -13.64, 9.406], [-9.743, -9.743, 9.406], [-1.949, -5.846, 9.406], [-1.949, -1.948, 9.406], [-5.846, -1.948, 9.406], [-7.794, -13.64, 9.406], [-7.794, -9.743, 9.406], [-7.794, -5.846, 9.406], [-3.897, -13.64, 9.406], [-3.897, -9.743, 9.406], [-3.897, -5.846, 9.406], [-3.897, -1.948, 9.406], [-7.794, -1.948, 9.406], [-5.846, -11.691, 9.406], [-5.846, -7.794, 9.406], [-5.846, -3.897, 9.406], [-9.743, -11.691, 9.406], [-1.949, -7.794, 9.406], [-1.949, -3.897, 9.406], [-1.949, 0.0, 9.406], [-5.846, 0.0, 9.406], [-7.781, -11.676, 7.338], [-7.781, -7.779, 7.338], [-7.781, -3.882, 7.338], [-3.884, -11.676, 7.338], [-3.884, -7.779, 7.338], [-3.884, -3.882, 7.338], [-7.781, -15.573, 7.338], [-11.678, -15.573, 7.338], [-5.857, -13.649, 7.431], [-5.857, -9.752, 7.431], [-5.857, -5.855, 7.431], [-9.754, -13.649, 7.431], [-9.754, -9.752, 7.431], [-1.96, -5.855, 7.431], [-1.96, -1.958, 7.431], [-5.857, -1.958, 7.431], [-5.798, -13.591, 5.595], [-5.798, -9.694, 5.595], [-5.798, -5.797, 5.595], [-9.695, -13.591, 5.595], [-9.695, -9.694, 5.595], [-1.901, -5.797, 5.595], [-1.901, -1.9, 5.595], [-5.798, -1.9, 5.595], [-7.84, -13.677, 5.501], [-7.84, -9.78, 5.501], [-7.84, -5.883, 5.501], [-3.943, -13.677, 5.501], [-3.943, -9.78, 5.501], [-3.943, -5.883, 5.501], [-3.943, -1.986, 5.501], [-7.84, -1.986, 5.501], [-5.888, -11.732, 5.5], [-5.888, -7.834, 5.5], [-5.888, -3.938, 5.5], [-9.785, -11.732, 5.5], [-1.991, -7.834, 5.5], [-1.991, -3.938, 5.5], [-1.991, -0.04, 5.5], [-5.888, -0.04, 5.5], [-11.549, -8.651, 18.489], [-7.642, -6.407, 18.454], [-11.558, -4.195, 18.52], [-11.537, -13.104, 18.45], [-15.447, -10.862, 18.49], [-11.535, -17.553, 18.432], [-15.458, -15.32, 18.518], [-8.962, -8.625, 19.917], [-12.869, -6.427, 19.93], [-8.958, -4.177, 19.914], [-8.972, -13.082, 19.931], [-12.858, -10.883, 19.916], [-16.772, -17.55, 19.934], [-12.854, -15.328, 19.905], [-14.158, -8.643, 22.124], [-10.261, -6.416, 22.124], [-6.364, -4.19, 22.124], [-14.158, -13.097, 22.124], [-10.261, -10.87, 22.124], [-14.158, -17.551, 22.124], [-10.261, -15.324, 22.124], [-11.56, -8.643, 23.635], [-7.663, -6.416, 23.635], [-11.56, -4.19, 23.635], [-11.56, -13.097, 23.635], [-15.457, -10.87, 23.635], [-11.56, -17.551, 23.635], [-15.457, -15.324, 23.635], [-8.962, -8.643, 25.906], [-12.859, -6.416, 25.906], [-8.962, -4.19, 25.906], [-8.962, -13.097, 25.906], [-12.859, -10.87, 25.906], [-16.756, -17.551, 25.906], [-12.859, -15.324, 25.906], [-14.158, -8.643, 27.416], [-10.261, -6.416, 27.416], [-6.364, -4.19, 27.416], [-14.158, -13.097, 27.416], [-10.261, -10.87, 27.416], [-14.158, -17.551, 27.416], [-10.261, -15.324, 27.416]]}, "notes_on_the_results": {"warnings": ["To fit the cell, the film's area is enlarged by over 5%. The metal's surface energy is that strained film's. The comparison with measurements used unstrained ones, so it doesn't test this one.", "The work to part, the contact angle and any cap on the work of adhesion are the strained film's too. A thick film or a drop would shed the strain, and its values would need a less strained cell."]}, "run_times": ["search of a film's placings with PET-MAD (162 atoms): 197 s on 16 vCPUs (AMD EPYC).", "r²SCAN+rVV10 relaxation of a slab, 5 runs (42 to 162 atoms): 48 to 520 s each on 16 vCPUs (AMD EPYC).", "r²SCAN+rVV10 relaxation of a joined cell (162 atoms): 307 s on 32 vCPUs (AMD EPYC).", "r²SCAN+rVV10 relaxation of a bare slab, 2 runs (120 atoms): 234 to 319 s each on 16 vCPUs (AMD EPYC).", "r²SCAN+rVV10 relaxation of a bare film in the DFT code, 2 runs (42 atoms): 123 to 238 s each on 16 vCPUs (AMD EPYC, Intel Xeon).", "r²SCAN+rVV10 single point of a crystal (5 atoms): 5 s on 16 vCPUs (Intel Xeon).", "HSE06 single point of a crystal (5 atoms): 11 s on 16 vCPUs (Intel Xeon).", "r²SCAN+rVV10 single point of a joined cell (162 atoms): 149 s on 32 vCPUs (AMD EPYC).", "r²SCAN+rVV10 relaxation of a metal's crystal and slab, 4 runs (2 to 8 atoms): 15 to 38 s each on 16 vCPUs (AMD EPYC, Intel Xeon)."]}